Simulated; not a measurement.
{"formula": "TaPd5Al4", "space_group": "P4/mmm", "property": "electric field gradients and quadrupole couplings", "method": {"name": "r²SCAN", "program": "our DFT code", "known_error": "In our tests on 74 crystals, 83 quadrupole couplings of various elements lay typically 10% from the measured ones, and within 25% four times in five, though small ones can be far off."}, "notes": ["The gradients are for atoms at rest. Vzz is the tensor's principal value of largest size. A coupling is the size of eQVzz/h, for the isotope's tabulated quadrupole moment Q (Stone, IAEA, INDC(NDS)-0833, 2021). A site's number counts its element's sites in the structure's order.", "Spin–orbit coupling is left out, which can move the gradients at and beside Ta. In our tests it moved some heavy elements' by next to nothing, and Bi's in Bi₂Se₃ by over half."], "caution": "Some of these results are doubtful; see the notes after them.", "values": {"sites": {"Ta": {"Vzz_1e21_V_per_m2": 3.8, "asymmetry": 0.0, "isotope": "181Ta", "quadrupole_coupling_size_MHz": 292, "highest_NQR_line_MHz": 62.5}, "Pd1": {"Vzz_1e21_V_per_m2": 3.3, "asymmetry": 0.0, "isotope": "105Pd", "quadrupole_coupling_size_MHz": 52.6, "highest_NQR_line_MHz": 15.8}, "Pd2": {"Vzz_1e21_V_per_m2": -0.42, "asymmetry": 0.0, "isotope": "105Pd", "quadrupole_coupling_size_MHz": 6.7, "highest_NQR_line_MHz": 2.01}, "Pd3": {"Vzz_1e21_V_per_m2": 2.01, "asymmetry": 0.0, "isotope": "105Pd", "quadrupole_coupling_size_MHz": 32.0, "highest_NQR_line_MHz": 9.6}, "Al1": {"Vzz_1e21_V_per_m2": 0.17, "asymmetry": 0.0, "Vzz_axis": "along c", "isotope": "27Al", "quadrupole_coupling_size_MHz": 0.585, "highest_NQR_line_MHz": 0.176}, "Al2": {"Vzz_1e21_V_per_m2": -0.12, "asymmetry": 0.0, "Vzz_axis": "along c", "isotope": "27Al", "quadrupole_coupling_size_MHz": 0.423, "highest_NQR_line_MHz": 0.127}}}, "structure": {"cell": {"a": 2.967, "c": 16.533}, "sites": [["Ta", "1a", 0, 0, 0], ["Pd", "1d", 0.5, 0.5, 0.5], ["Pd", "2h", 0.5, 0.5, 0.1181], ["Pd", "2h", 0.5, 0.5, 0.307], ["Al", "2g", 0, 0, 0.2107], ["Al", "2g", 0, 0, 0.4037]], "relaxed_in": "r²SCAN", "starting_structure": "a calculated one from the Alexandria database"}, "ground_state": {"method": "r²SCAN", "program": "our DFT code", "energy_above_hull_meV_per_atom": 61, "magnetic_order": "none"}, "notes_on_the_results": {"notes": ["At Al2, a coarser mesh of k-points changes the gradient by 8%.", "By Löwdin's projections, Al1's p orbital along the axis of Vzz holds 0.81 electrons, and the two across it 0.76 each on average; Al2's p orbital along the axis of Vzz holds 0.78 electrons, and the two across it 0.75 each on average. These counts move charge from anions to cations, so they compare only between sites with like neighbours, and to about 0.03 electron. In our tests an imbalance of under 0.2 electron followed the gradient poorly.", "The gradient at Pd1, Pd2 and Pd3 is what is left of large parts that cancel. In our repeats of gradients over 0.3 × 10²¹ V/m² that passed our other checks, our DFT code's and VASP's sizes differed by over a quarter at 3 of 36 sites of Pd and 12 of 55 of Pt.", "At Ta, Pd1, Pd2 and Pd3, a coarser mesh of k-points may change the gradient by up to a quarter, or by 0.04 × 10²¹ V/m² where it is small."]}, "run_times": {"this_property": ["Our DFT code, r²SCAN single point with electric field gradients (10 atoms, 2,700 k-points): 13 s on 16 vCPUs (AMD EPYC).", "Our DFT code, r²SCAN single point with electric field gradients (10 atoms, 1,350 k-points): 36 s on 4 vCPUs (AMD EPYC).", "Our DFT code, r²SCAN single point (10 atoms, 576 k-points): 19 s on 4 vCPUs (AMD EPYC).", "Together these used 7.1 vCPU-minutes."]}}